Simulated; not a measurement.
{"title": "HF splitting its H–F bond, from starts over Ir and O, on bare IrO₂(110)", "sort": "an etchant's dissociation", "process": "chemical etching, by neutral molecules or atoms in a vacuum, with no ions, light or solvent", "equation": "the surface + HF(g) → F (on 1 Ir) + H (on 1 O)", "notation": "A star marks an atom that is bound to the rest of the solid, a dot a dangling bond, and (g) one molecule or atom in the gas.", "surface": "bare IrO₂(110).", "molecules": ["HF, hydrogen fluoride"], "series": [{"series": "A molecule parts over two of the surface's atoms (the proton's relay: none; the surface: bare IrO₂(110); the atoms to which its halves are drawn: Ir and O)", "what_changes": "the etchant", "here": "HF"}, {"series": "A molecule parts over two of the surface's atoms (the etchant: HF; the proton's relay: none; the atoms to which its halves are drawn: a cation and O)", "what_changes": "the surface and its site", "here": "bare IrO₂(110); Ir and O"}], "method": {"slab": "The slab was cut from the bulk crystal, with 3 trilayers. The lowest is held at the bulk's places. For this record DFT relaxed all but the 36 held atoms of the slab's 108 (Ir₃₆O₇₂), in a periodic cell of 11.40 by 11.40 Å at 113° (1.20 nm²) that is 25 Å high.", "dft": "Plane-wave PAW DFT, with a cutoff of 570 eV (around which the plane waves fade out), a 3×3 mesh of k-points centred on Γ, Gaussian smearing of 0.2 eV and a dipole correction. Each gas is one molecule in a box, at the same cutoff. Structures were converged on r²SCAN+rVV10's own forces, to 0.03 eV/Å unless a doubt says otherwise, by our optimiser, in which a learned potential only chooses the next point. Each energy is then a single point with a search for lower electronic states, magnetic ones included. The values in rev-vdW-DF2 and RPBE are such single points on r²SCAN+rVV10's structures, and not those methods' own minima or saddles. RPBE has no dispersion term, so can put a state that dispersion binds, as it does a large adsorbed molecule, far too high.", "search": "Paths were searched with the potential PET-MAD (PET-MAD-S 1.6, learned from r²SCAN without spin), with D3(BJ) added. From 2 choices of reacting atoms it relaxed 80 poses with the bonds half made, tried to climb from 2 of them to saddles, and drove the bonds from 10 other starts, and found 10 paths, repeats included. One of the lowest paths was then tried in DFT. A lower path, or another reaction altogether, may exist. Any barrier between the gas and the path's start wasn't searched for in DFT. Beside those counts, a second search from 22 new starts, with another learned potential, offered DFT no further path.", "zero_point_terms": "They are harmonic, from the vibrations of 11 atoms at and around the reacting bonds, with all the others held."}, "known_errors": ["This sort of step hasn't been checked against measurements. Where 17 saddles from the same search were set against experiments, mostly for small molecules on silicon and metals, r²SCAN+rVV10's energy from the gas was off by 0.38 eV on average (70% of their mean size), and too low in 16. In a related check of 14 measured bonds of H, O, Cl and I atoms to metals, r²SCAN+rVV10 overbound by a mean 12% (28% in the four with a halogen), where RPBE erred by 5%.", "In a random 44 steps with a whole barrier, a harder search from another seed moved that by a mean 0.04 eV (3%), and lowered no highest saddle by over 0.05 eV, but in two it found only a barrier 0.3 or 0.5 eV (5 or 48%) higher. Of eight with a partial or stray path, it lowered one by 1.05 eV (75% of those barriers' mean). Of 11 with no barrier, it gave a saddle in one. ", "Energies are electronic ones, extrapolated to no smearing, with no zero-point, thermal or entropy terms and no spin–orbit coupling. They hold for this slab and coverage, and the slab's size wasn't varied for this case."], "doubts": ["Some of these results are doubtful; see the notes after them."], "reacting_bonds": {"mechanism_searched": "The molecule's F is drawn towards Ir, but may end elsewhere. Its H is drawn towards O, but may end elsewhere.", "site_and_mechanism": "over two atoms that aren't bonded", "bonds_to_break": ["F109–H110"], "pairs_that_the_search_drew_together": ["Ir79–F109", "O107–H110"]}, "outcome": "No barrier was found along this path. DFT followed it downhill to the reacted state. It starts 0.31 eV below the reactants apart, with the gas's nearest atom 2.3 Å from one of the surface's.", "values": [{"quantity": "barrier from the path's start to its end", "definition": "No saddle was found, in r²SCAN+rVV10. The other methods didn't test that.", "eV": {"r²SCAN+rVV10": 0.0}}, {"quantity": "reaction energy", "definition": "The energy of the path's end less that of the reactants apart. It's negative where the step releases energy. The product is the minimum in which this path ends, and may not be the lowest.", "eV": {"r²SCAN+rVV10": -2.4, "rev-vdW-DF2": -2.06, "RPBE": -1.62}, "agreement": "The slab's 2 methods with dispersion agree on the sign, and span 0.34 eV, or 14% of r²SCAN+rVV10's value. RPBE, without dispersion, has the same sign as r²SCAN+rVV10.", "zero_point_term_to_add_eV": {"r²SCAN+rVV10": 0.15}}], "states": {"about": "All of these are r²SCAN+rVV10's, unless a key names another method. An atom's number is its place in the cell, and a bonded neighbour is any atom within about 1.3 times the sum of the covalent radii, which at a saddle can be a mere contact. Energies count from the surface before the step, with any arriving gas far away. Stiff vibrations are the harmonic ones above 1300 cm⁻¹, of the atoms around the reacting bonds alone. Where a molecule has no bound empty level, its LUMO is a state of its box. A d band's centre is taken from 10 eV below the Fermi level to 5 eV above. The dipole is the whole cell's, and is positive where its positive end is on top.", "in_order": [{"state": "the surface before the step", "is": "a minimum", "bonded_neighbours_Å": {"Ir79": "O67 1.92, O100 1.99, O101 1.99, O93 2.00, O91 2.00", "O107": "Ir88 1.96, Ir89 1.96"}, "bader_charges_e": {"Ir79": 1.64, "O107": -0.81}, "work_function_eV": 6.09, "d_band_centres_from_the_fermi_level_eV": {"Ir79": -2.06}, "dipole_e_Å": -0.02}, {"state": "the arriving gas", "is": "a molecule of HF", "lengths_Å": {"F109–H110": 0.92}, "stiff_vibrations_per_cm": [4095], "bonded_neighbours_Å": {"F109": "H110 0.92", "H110": "F109 0.92"}, "bader_charges_e": {"F109": -0.72, "H110": 0.72}, "homo_lumo_gap_eV": {"r²SCAN+rVV10": 9.73}}, {"state": "the path's start", "is": "no minimum, but the point from which DFT's free relaxation began, as the potential's search placed it", "energy_eV": -0.31, "lengths_Å": {"F109–H110": 0.93, "Ir79–F109": 4.04, "O107–H110": 2.34}}, {"state": "the path's end", "is": "a minimum", "energy_eV": -2.4, "lengths_Å": {"F109–H110": 2.03, "Ir79–F109": 1.93, "O107–H110": 0.98}, "stiff_vibrations_per_cm": [3565], "bonded_neighbours_Å": {"Ir79": "F109 1.93, O67 1.96, O91 1.99, O93 1.99, O101 1.99, O100 1.99", "O107": "H110 0.98, Ir88 2.07, Ir89 2.07", "F109": "Ir79 1.93", "H110": "O107 0.98"}, "bader_charges_e": {"Ir79": 1.9, "O107": -1.05, "F109": -0.63, "H110": 0.63, "sum over the atoms from the gas": 0.0}, "work_function_eV": 6.21, "dipole_e_Å": -0.1}]}, "structures": {"about": "Positions in Å of the reacting groups and the atoms that hold them, with the vacuum along +z. The minima and saddles are r²SCAN+rVV10's. The slab is periodic in its plane, so two bonded atoms may be printed a cell apart.", "the path's start": "O67 7.95 6.22 11.57; Ir79 7.79 5.98 13.47; Ir88 4.72 4.23 13.56; Ir89 7.35 2.47 13.56; O91 9.77 6.11 13.60; O93 7.15 7.87 13.60; O100 5.80 5.86 13.52; O101 8.43 4.10 13.52; O107 6.05 3.38 14.74; F109 6.93 4.93 17.28; H110 6.49 4.21 16.88", "the path's end": "O67 7.88 6.12 11.56; Ir79 7.79 5.97 13.51; Ir88 4.69 4.26 13.54; Ir89 7.39 2.46 13.54; O91 9.77 6.11 13.58; O93 7.15 7.86 13.58; O100 5.80 5.86 13.46; O101 8.44 4.09 13.46; O107 6.05 3.38 14.82; F109 7.63 5.74 15.42; H110 6.50 4.05 15.36"}, "notes_on_the_results": {"doubts": ["This thin slab shears by about 0.2 Å across its rows, which a thick one may not."]}, "run_times": ["search for the step's paths with the learned potential PET-MAD and D3(BJ) (110 atoms): 666 s on 16 vCPUs (Intel Xeon).", "starts for a second search with the learned potential PET-MAD and D3(BJ) (110 atoms): 238 s on 8 vCPUs (AMD EPYC).", "searches for saddles and their ends with a learned potential, and not DFT (110 atoms): 5 s on one shared H100.", "r²SCAN+rVV10 relaxation, with the learned potential PET-MAD choosing the steps (108 atoms): 142 s on 16 vCPUs (AMD EPYC).", "r²SCAN+rVV10 single point, with a search for lower electronic states, 3 runs (108 to 110 atoms): 1,580 to 3,971 s each on 16 vCPUs (Intel Xeon, Intel Xeon 6975P-C).", "r²SCAN+rVV10 relaxation of a molecule in the DFT code, with the learned potential PET-MAD choosing the steps (2 atoms): 11 s on 8 vCPUs (AMD EPYC).", "r²SCAN+rVV10 single point of a molecule in the DFT code, with a search for lower electronic states (2 atoms): 17 s on 8 vCPUs (AMD EPYC).", "r²SCAN+rVV10 search for saddles and their ends in the DFT code, with the learned potential PET-MAD choosing the steps (110 atoms): 1,922 s on 16 vCPUs (AMD EPYC 9755).", "rev-vdW-DF2 single point of a molecule in the DFT code, with a search for lower electronic states (2 atoms): 9 s on 8 vCPUs (AMD EPYC).", "RPBE single point of a molecule in the DFT code, with a search for lower electronic states (2 atoms): 6 s on 8 vCPUs (AMD EPYC).", "rev-vdW-DF2 single point, with a search for lower electronic states, 2 runs (108 to 110 atoms): 383 to 776 s each on 16 vCPUs (AMD EPYC, Intel Xeon 6975P-C).", "RPBE single point, with a search for lower electronic states, 2 runs (108 to 110 atoms): 651 to 1,458 s each on 16 vCPUs (Intel Xeon).", "r²SCAN+rVV10 force constants by finite differences in the DFT code, 2 runs (108 to 110 atoms): 6,195 to 8,046 s each on 16 vCPUs (AMD EPYC, Intel Xeon Platinum 8259CL).", "r²SCAN+rVV10 force constants by finite differences in the DFT code (2 atoms): 25 s on 8 vCPUs (AMD EPYC)."]}